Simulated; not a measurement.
{"formula": "Hf2GaGe3", "space_group": "Amm2", "property": "electric field gradients and quadrupole couplings", "method": {"name": "r²SCAN", "program": "dft", "known_error": "In our tests on 74 crystals, 83 quadrupole couplings of various elements lay typically 10% from the measured ones, and within 25% four times in five, though small ones can be far off."}, "notes": ["The gradients are for atoms at rest. Vzz is the tensor's principal value of largest size. A coupling is the size of eQVzz/h, for the isotope's tabulated quadrupole moment Q (Stone, IAEA, INDC(NDS)-0833, 2021). A site's number counts its element's sites in the structure's order.", "Spin–orbit coupling is left out, which can move the gradients at and beside Hf. In our tests it moved some heavy elements' by next to nothing, and Bi's in Bi₂Se₃ by over half."], "values": {"sites": {"Hf1": {"Vzz_1e21_V_per_m2": 1.34, "asymmetry": 0.04, "isotope": "177Hf", "quadrupole_coupling_size_MHz": 109, "highest_NQR_line_MHz": 23.3}, "Hf2": {"Vzz_1e21_V_per_m2": -3.8, "asymmetry": 0.18, "isotope": "177Hf", "quadrupole_coupling_size_MHz": 310, "highest_NQR_line_MHz": 66.2}, "Ga": {"Vzz_1e21_V_per_m2": -6.22, "asymmetry": 0.03, "Vzz_axis": "along c", "isotope": "69Ga", "quadrupole_coupling_size_MHz": 25.7, "highest_NQR_line_MHz": 12.9}, "Ge1": {"Vzz_1e21_V_per_m2": 14.8, "asymmetry": 0.38, "isotope": "73Ge", "quadrupole_coupling_size_MHz": 70.4, "highest_NQR_line_MHz": 11.6}, "Ge2": {"Vzz_1e21_V_per_m2": 16.3, "asymmetry": 0.41, "isotope": "73Ge", "quadrupole_coupling_size_MHz": 77.3, "highest_NQR_line_MHz": 12.7}, "Ge3": {"Vzz_1e21_V_per_m2": -7.28, "asymmetry": 0.02, "isotope": "73Ge", "quadrupole_coupling_size_MHz": 34.5, "highest_NQR_line_MHz": 5.75}}}, "structure": {"cell": {"a": 3.756, "b": 3.786, "c": 14.878}, "sites": [["Hf", "2a", 0, 0, 0], ["Hf", "2b", 0.5, 0, 0.2046], ["Ga", "2a", 0, 0, 0.3519], ["Ge", "2a", 0, 0, 0.6639], ["Ge", "2b", 0.5, 0, 0.5394], ["Ge", "2b", 0.5, 0, 0.8526]], "relaxed_in": "r²SCAN", "starting_structure": "a guess, made by putting other elements into another crystal's structure, and relaxing or resizing it with learned potentials"}, "ground_state": {"method": "r²SCAN", "program": "dft", "energy_above_hull_meV_per_atom": 0, "magnetic_order": "none"}, "notes_on_the_results": {"notes": ["By Löwdin's projections, Ga's p orbital along the axis of Vzz holds 0.86 electrons, and the two across it 0.66 each on average. These counts move charge from anions to cations, so they compare only between sites with like neighbours, and to about 0.03 electron. In our tests such counts followed large changes of a gradient, but not always those of about 10%.", "At Hf1, Hf2, Ge1, Ge2 and Ge3, a coarser mesh of k-points may change the gradient by up to a quarter, or by 0.04 × 10²¹ V/m² where it is small."]}, "run_times": {"this_property": ["r²SCAN single point with electric field gradients (6 atoms, 3,840 k-points): 46 s on 16 vCPUs (AMD EPYC).", "r²SCAN single point with electric field gradients (6 atoms, 1,728 k-points): 79 s on 4 vCPUs (AMD EPYC).", "r²SCAN single point (6 atoms, 880 k-points): 55 s on 4 vCPUs (AMD EPYC).", "Together these used 21 vCPU-minutes."]}}